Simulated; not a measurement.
{"material": "amorphous Al₆₇Si₂₁Y₁₂ oxide", "family": "amorphous high-κ oxides", "design": {"base": "Al", "second": "Y", "second_percent": 12, "third": "Si", "third_percent": 21, "fourth": null, "fourth_percent": 0, "nitrogen": 0}, "nominal_atomic_percent": {"Al": 25.72, "O": 61.61, "Si": 8.06, "Y": 4.61}, "method": "One cell of this glass, which learned potentials quenched from the melt and DFT then relaxed. One cell's values scatter about the glass's. Springs kept the hot anions from pairing. So fast a quench leaves more disorder than a real glass has, and the composition may really crystallise or unmix. VASP then calculated the cells in r²SCAN+rVV10 at one k-point, without spin. A cell counts as relaxed if no force is over 0.15 eV/Å. A learned potential proposes how the ions follow a strain or a field, and directions in which it slides are pinned. That can leave one cell's modulus a fifth too high. The moduli are Voigt's averages, an upper bound. Neighbours are counted within 1.32 times the cation's usual distance to its three nearest anions, and their means are over the cations. The mean bond length averages each kind of bond's median. The formation energy is from the elements' crystals and molecules, whose runs had their own cutoff and k-meshes, with no correction. The electrons' responses are plain r²SCAN's. The spectrum is of independent electrons on a finer mesh, with the empty bands raised by HSE06's shift. Tauc's line is fitted where α is 30,000 to 200,000 per cm, and no gap is given where it ends well below the cells' lowest transitions. The index is at 633 nm, from ε∞ in a finite field, with that spectrum's dispersion.", "check_against_measurements": {"summary": "Against measurements on dense films and bulk glasses of oxides and oxynitrides, this method's mean error, and its root-mean-square error in a change, were: density 1% low and 5% (45 cases); Young's modulus 18% low and 21% (29 cases); index 1% high and 3% (34 cases); dielectric constant κ 3% low and 37% (76 cases); Tauc gap 13% low and 23% (31 cases, and 1 with no value). Over amorphous materials of all sorts, they were 1% high and 2% for 50 bond lengths, and 1% high and 13% for 53 coordination numbers. No formation energy or thermal conductivity was compared.", "properties": {"density": {"bar": "met", "least_change_taken_as_resolved": "12%"}, "Young's modulus": {"bar": "missed, with an error in a change of 21% (23% among films), against a bar of 11% and 64% for predicting no change", "least_change_taken_as_resolved": "26%"}, "refractive index": {"bar": "missed, with an error in a change of 4.1% among films, against a bar of 3.5% and 19% for predicting no change", "least_change_taken_as_resolved": "7%"}, "dielectric constant κ": {"bar": "missed, with an error in a change of 37% (45% among films), against a bar of 15% and 90% for predicting no change", "least_change_taken_as_resolved": "57%"}, "Tauc gap": {"bar": "missed, with an error in a change of 23%, against a bar of 9% and 39% for predicting no change", "least_change_taken_as_resolved": "26%"}, "mean bond length": {"bar": "missed, with an error in a change of 2.7% among films, against a bar of 2% and 22% for predicting no change", "least_change_taken_as_resolved": "4%"}, "mean coordination number": {"bar": "missed, with an error in a change of 13% (15% among films), against a bar of 10% and 69% for predicting no change", "least_change_taken_as_resolved": "17%"}}}, "atoms_in_the_cell": {"Al": 25, "O": 61, "Si": 8, "Y": 5}, "density_g_per_cm3": 3.333, "youngs_modulus_gpa": 129.125, "mean_coordination": 4.789, "mean_bond_length_angstrom": 1.869, "formation_energy_ev_per_atom": -3.253, "static_dielectric_constant": 8.409, "refractive_index": 1.683, "tauc_gap_ev": 6.36, "bulk_modulus_gpa": 107.148, "shear_modulus_gpa": 49.696, "electronic_dielectric_constant": 2.791, "hse06_gap_between_levels_at_gamma_ev": 5.875, "failures": [], "structure_from_the_learned_potential": {"cubic_cell_side_angstrom": 10.494, "positions_angstrom": {"Al": [[0.233, 9.741, 4.144], [6.818, 0.955, 9.214], [2.956, 3.109, 10.317], [2.528, 2.084, 7.629], [5.148, 0.114, 7.075], [4.875, 0.895, 1.202], [8.791, 2.874, 0.269], [6.225, 3.319, 7.219], [8.751, 7.269, 3.831], [9.565, 1.56, 7.876], [9.106, 4.382, 7.746], [5.782, 3.68, 10.472], [1.549, 0.272, 9.183], [7.291, 4.617, 2.484], [4.794, 0.205, 4.163], [2.635, 9.666, 6.329], [4.054, 7.416, 7.989], [0.504, 8.338, 8.479], [2.984, 9.275, 2.834], [1.833, 5.205, 3.692], [1.206, 5.735, 8.614], [4.607, 3.497, 4.362], [9.325, 1.525, 5.138], [6.004, 8.899, 9.616], [8.01, 8.052, 1.065]], "O": [[4.976, 5.996, 7.447], [2.011, 2.764, 6.055], [2.931, 6.092, 8.469], [3.467, 0.698, 7.017], [7.985, 2.969, 2.054], [5.712, 4.086, 8.727], [1.901, 6.611, 4.709], [7.84, 1.686, 4.343], [4.681, 7.805, 9.624], [5.233, 3.922, 5.907], [9.746, 4.256, 0.847], [0.805, 1.375, 8.018], [1.445, 4.442, 9.918], [6.081, 1.64, 7.711], [0.252, 1.007, 4.262], [7.076, 2.415, 10.261], [8.572, 9.667, 0.951], [8.607, 0.491, 9.145], [5.886, 10.391, 5.508], [0.635, 4.14, 4.436], [9.788, 2.826, 6.246], [1.271, 5.513, 1.996], [0.354, 9.801, 10.095], [1.03, 8.933, 5.58], [0.432, 4.632, 7.291], [7.892, 5.641, 3.724], [1.847, 9.416, 8.084], [4.552, 2.522, 0.604], [3.015, 7.846, 1.736], [5.792, 10.47, 10.446], [6.405, 7.87, 1.751], [4.09, 4.792, 10.272], [0.733, 7.108, 9.727], [6.992, 7.871, 4.44], [8.981, 5.872, 8.663], [3.007, 10.121, 4.55], [3.197, 4.144, 3.595], [1.16, 9.305, 2.748], [4.825, 9.075, 3.346], [9.855, 1.512, 0.647], [4.069, 8.718, 6.851], [6.018, 0.957, 2.614], [9.136, 3.017, 8.842], [9.118, 9.102, 4.238], [1.822, 3.027, 1.364], [9.211, 7.302, 2.07], [7.477, 7.789, 9.823], [9.808, 6.818, 5.181], [3.417, 0.353, 2.033], [8.973, 0.539, 6.547], [4.185, 1.841, 4.281], [9.299, 8.499, 8.054], [6.114, 3.529, 3.405], [7.304, 7.303, 7.116], [5.104, 6.394, 3.427], [7.641, 4.285, 6.779], [6.424, 4.992, 1.014], [3.302, 3.534, 8.295], [6.355, 9.773, 8.138], [2.71, 1.476, 9.559], [0.957, 7.067, 7.253]], "Si": [[7.018, 2.148, 3.083], [0.774, 7.276, 5.655], [0.686, 3.656, 5.97], [8.278, 7.28, 8.402], [9.454, 0.11, 0.038], [0.836, 4.287, 0.943], [4.203, 4.906, 8.517], [5.827, 7.819, 3.311]], "Y": [[0.849, 7.649, 1.323], [7.771, 9.297, 6.097], [4.574, 6.486, 1.089], [6.485, 5.831, 5.645], [2.181, 1.945, 3.436]]}}, "structure_relaxed_by_dft": {"cubic_cell_side_angstrom": 10.494, "positions_angstrom": {"Al": [[0.23, 9.751, 4.148], [6.82, 0.948, 9.217], [2.959, 3.11, 10.317], [2.534, 2.082, 7.626], [5.149, 0.101, 7.081], [4.869, 0.895, 1.205], [8.79, 2.875, 0.266], [6.227, 3.312, 7.222], [8.748, 7.272, 3.83], [9.572, 1.559, 7.882], [9.112, 4.374, 7.742], [5.785, 3.676, 10.475], [1.56, 0.268, 9.187], [7.29, 4.621, 2.487], [4.796, 0.207, 4.169], [2.639, 9.666, 6.329], [4.06, 7.41, 7.989], [0.509, 8.337, 8.483], [2.98, 9.282, 2.836], [1.836, 5.215, 3.685], [1.207, 5.736, 8.612], [4.603, 3.498, 4.365], [9.322, 1.536, 5.143], [5.999, 8.895, 9.634], [8.008, 8.032, 1.058]], "O": [[4.99, 5.992, 7.452], [2.016, 2.767, 6.053], [2.933, 6.083, 8.452], [3.473, 0.697, 7.019], [7.983, 2.974, 2.051], [5.71, 4.075, 8.73], [1.903, 6.626, 4.699], [7.836, 1.69, 4.347], [4.679, 7.795, 9.63], [5.231, 3.916, 5.911], [9.741, 4.26, 0.843], [0.813, 1.37, 8.021], [1.445, 4.444, 9.914], [6.082, 1.634, 7.716], [0.251, 1.016, 4.268], [7.079, 2.412, 10.258], [8.562, 9.651, 0.939], [8.609, 0.491, 9.144], [5.886, 10.39, 5.512], [0.635, 4.157, 4.435], [9.794, 2.834, 6.252], [1.278, 5.522, 1.99], [0.356, 9.796, 10.093], [1.027, 8.946, 5.587], [0.44, 4.634, 7.297], [7.891, 5.645, 3.727], [1.851, 9.416, 8.083], [4.555, 2.524, 0.611], [3.011, 7.855, 1.737], [5.786, 10.473, 10.454], [6.401, 7.867, 1.742], [4.081, 4.782, 10.271], [0.74, 7.105, 9.729], [6.989, 7.875, 4.43], [8.979, 5.868, 8.652], [3.013, 10.115, 4.555], [3.198, 4.149, 3.594], [1.158, 9.31, 2.756], [4.826, 9.084, 3.34], [9.844, 1.507, 0.658], [4.074, 8.72, 6.857], [6.018, 0.957, 2.61], [9.149, 3.015, 8.848], [9.12, 9.103, 4.234], [1.823, 3.037, 1.364], [9.212, 7.298, 2.071], [7.474, 7.779, 9.817], [9.808, 6.826, 5.181], [3.41, 0.357, 2.031], [8.976, 0.546, 6.549], [4.186, 1.843, 4.27], [9.305, 8.498, 8.056], [6.113, 3.533, 3.409], [7.299, 7.31, 7.11], [5.092, 6.395, 3.42], [7.642, 4.277, 6.782], [6.42, 4.988, 1.015], [3.302, 3.525, 8.292], [6.352, 9.769, 8.154], [2.714, 1.477, 9.567], [0.961, 7.069, 7.253]], "Si": [[7.016, 2.151, 3.083], [0.775, 7.286, 5.656], [0.693, 3.664, 5.969], [8.275, 7.279, 8.397], [9.452, 0.103, 0.038], [0.834, 4.295, 0.938], [4.203, 4.9, 8.514], [5.822, 7.823, 3.304]], "Y": [[0.846, 7.667, 1.323], [7.776, 9.3, 6.089], [4.554, 6.472, 1.093], [6.482, 5.828, 5.649], [2.18, 1.941, 3.42]]}}, "run_times": ["melt and quench on the learned potential PET-MAD-S 1.6 (with VASP's single points, to correct its pressure), 6 runs (99 atoms): 5,146 to 5,903 s each on 4 vCPUs (AMD EPYC).", "r²SCAN+rVV10 relaxation in VASP, 6 runs (99 atoms): 184 to 387 s each on 16 vCPUs (AMD EPYC, Intel Xeon).", "r²SCAN response to a field in VASP, 4 runs (99 atoms): 647 to 1,257 s each on 16 vCPUs (AMD EPYC, Intel Xeon).", "r²SCAN+rVV10 force constants in VASP, 4 runs (99 atoms): 446 to 618 s each on 16 vCPUs (AMD EPYC, Intel Xeon).", "r²SCAN+rVV10 elastic constants in VASP, 6 runs (99 atoms): 542 to 1,363 s each on 16 vCPUs (AMD EPYC, Intel Xeon).", "HSE06 levels in VASP, 4 runs (99 atoms): 88 to 236 s each on 16 vCPUs (AMD EPYC, Intel Xeon).", "r²SCAN optical spectrum in VASP, 4 runs (99 atoms): 543 to 859 s each on 16 vCPUs (AMD EPYC)."]}